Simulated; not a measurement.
{"formula": "Hf5NbZn4", "space_group": "P4/mmm", "property": "relaxed structure and formation energy", "method": {"name": "r²SCAN", "program": "dft", "known_error": "On alloys and other crystals with few anions or none in our tests, it missed measured formation enthalpies by 0.05 eV per atom and volumes by 1.5% on average. Its competing phases and elements may have used any of our builds. Put on one zero, their energies agreed within 0.13 meV per atom in nine of ten, but about one magnetic run in fifty ended in another state."}, "notes": ["A learned potential took the relaxation's first steps, and DFT finished it. No distortion of lower symmetry was looked for, except any that an order of spins or orbitals brings, so the crystal may be unstable against one.", "The values with spin–orbit coupling rest on a further run, with no atom moved. All the others leave it out.", "The hull is built from a list of measured and predicted phases of these elements, in the same method. Most of those were relaxed by a learned potential and then loosely by DFT, which in a few left the potential's cell as it was.", "In our tests the cohesive energies of 22 transition metals missed by 0.4 eV per atom on average, and a compound carries its elements' errors in proportion.", "The states at the Fermi level are averaged over about 0.1 eV.", "A label such as Hf1 counts that element's sites, in the structure's order.", "The formation energy is relative to hcp Hf, bcc Nb and hcp Zn.", "Our list of phases has no other structure of this formula, so none was compared."], "structure": {"cell": {"a": 3.317, "c": 16.573}, "sites": [["Hf", "1a", 0, 0, 0], ["Hf", "2g", 0, 0, 0.1959], ["Hf", "2g", 0, 0, 0.3952], ["Nb", "1d", 0.5, 0.5, 0.5], ["Zn", "2h", 0.5, 0.5, 0.0974], ["Zn", "2h", 0.5, 0.5, 0.2941]], "relaxed_in": "r²SCAN", "before_relaxation": {"source": "a calculated one from the Alexandria database", "space_group": "P4/mmm", "cell": {"a": 3.346, "c": 16.556}, "sites": [["Hf", "1a", 0, 0, 0], ["Hf", "2g", 0, 0, 0.1965], ["Hf", "2g", 0, 0, 0.3964], ["Nb", "1d", 0.5, 0.5, 0.5], ["Zn", "2h", 0.5, 0.5, 0.0977], ["Zn", "2h", 0.5, 0.5, 0.2949]]}}, "values": {"formation_energy_eV_per_atom": -0.174, "energy_above_hull_meV_per_atom": 34, "cohesive_energy_eV_per_atom": 4.59, "band_gap_eV": 0.0, "states_at_fermi_level_per_eV_per_atom": 0.67, "unenhanced_sommerfeld_coefficient_mJ_per_K2_per_mol_of_atoms": 1.59, "density_g_per_cm3": 11.35, "volume_Å3_per_atom": 18.24, "magnetic_order": "none", "formation_energy_with_spin_orbit_eV_per_atom": -0.176, "band_gap_with_spin_orbit_eV": 0.0, "states_at_fermi_level_with_spin_orbit_per_eV_per_atom": 0.67, "dimensions_of_bonding": 3, "is_polar": false, "nearest_neighbours_Å": {"Hf–Zn": 2.85, "Hf–Nb": 2.92}, "neighbours": {"Hf1": "8 Zn at 2.85 Å and 6 Hf (2 at 3.25 and 4 at 3.32 Å)", "Hf2": "8 Zn (4 at 2.85 and 4 at 2.86 Å) and 6 Hf (1 at 3.25, 1 at 3.30 and 4 at 3.32 Å)", "Hf3": "4 Zn at 2.88 Å, 4 Nb at 2.92 Å and 6 Hf (1 at 3.30, 4 at 3.32 and 1 at 3.47 Å)", "Nb": "8 Hf at 2.92 Å, 4 Nb at 3.32 Å and 2 Zn at 3.41 Å", "Zn1": "8 Hf (4 at 2.85 and 4 at 2.86 Å) and 6 Zn (1 at 3.23, 1 at 3.26 and 4 at 3.32 Å)", "Zn2": "8 Hf (4 at 2.85 and 4 at 2.88 Å), 5 Zn (1 at 3.26 and 4 at 3.32 Å) and 1 Nb at 3.41 Å"}, "lowest_mixture_of_other_formulas": [{"formula": "Hf2Zn", "space_group": "I4/mmm", "share_of_atoms": 0.675, "formation_energy_eV_per_atom": -0.202, "structure_is_from": "the Materials Project"}, {"formula": "Nb6Zn7", "space_group": "R-3m", "share_of_atoms": 0.217, "formation_energy_eV_per_atom": -0.204, "structure_is_from": "the Materials Project"}, {"formula": "Hf6Zn7", "space_group": "R-3m", "share_of_atoms": 0.108, "formation_energy_eV_per_atom": -0.256, "structure_is_from": "OQMD"}], "energy_above_that_mixture_meV_per_atom": 34}, "notes_on_the_results": {"notes": ["No lower state came from starting with parallel or opposed spins. The first, coarse run had moments, which died in the relaxation."]}, "run_times": {"relaxation_and_ground_state": ["The learned potential PET-MAD, first guess at the structure, which DFT may not use (10 atoms): 19 s on 4 vCPUs (AMD EPYC).", "r²SCAN single point, 6 runs (10 atoms): from 15 s (256 k-points, light settings) to 28 s (256 k-points, spin-polarised, light settings) on 4 vCPUs (AMD EPYC), summing to 2.1 min.", "r²SCAN single point, 4 runs (20 atoms, 128 k-points, spin-polarised, light settings): 19 to 28 s each on 16 vCPUs (AMD EPYC), summing to 90 s.", "r²SCAN relaxation, 2 runs (10 atoms, 256 k-points, spin-polarised, 5 steps): 25 to 28 s each on 16 vCPUs (AMD EPYC).", "r²SCAN single point with band energies (10 atoms, 288 k-points, bands at 141 k-points): 12 s on 16 vCPUs (AMD EPYC).", "r²SCAN single point with density of states (10 atoms, 98 k-points, 784-point k-mesh for the density of states): 22 s on 4 vCPUs (AMD EPYC).", "r²SCAN+SOC single point with density of states (10 atoms, 98 k-points, 784-point k-mesh for the density of states): 26 s on 16 vCPUs (AMD EPYC).", "Together these used 59 vCPU-minutes."]}}